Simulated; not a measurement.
{"formula": "NaCuO2", "space_group": "C2/m", "property": "Seebeck coefficient against doping and temperature", "of": {"carriers": "electrons"}, "method": {"name": "Boltzmann equation at a constant relaxation time, on HSE06's bands with spin–orbit coupling, as our own script fitted them to its levels and r²SCAN's", "program": "The DFT code and BoltzTraP2 26.3.1", "known_error": "In our tests on 16 doped crystals with gaps under 1 eV in r²SCAN, it missed 66 measured coefficients by 20 μV/K in the median, and nine in ten by under 70."}, "notes": ["BoltzTraP2 interpolated the bands from 696 k-points that symmetry leaves distinct, and misses further points near the edges by about 2 meV.", "Each mass is that of one parabolic band with as many electrons and the same conductivity or Seebeck coefficient.", "While one sign of carrier conducts, the coefficient depends on how the relaxation time changes with energy, and not on its length. The second set of values has scattering in proportion to the density of states, which in doped crystals missed measurements by more, nearly always falling short, and sometimes had the wrong sign.", "Doping only moves the Fermi level in the static crystal's bands, which is crude at 10²¹ per cm³. Phonon drag and polarons are left out, and whether the crystal can be so doped or so heated isn't calculated.", "The remaining notes are on the crystal's structure and ground state.", "In our tests on oxides and fluorides of Cu or Ag that is beyond divalent, the gap in r²SCAN was typically 45 to 65% narrower than HSE06's, which may itself be too wide."], "caution": "Some of these results are doubtful; see the notes after them.", "values": {"net_doping_per_cm3": [1e+18, 1e+19, 1e+20, 1e+21], "seebeck_coefficient_microvolt_per_K": {"300 K": [-582, -385, -197, -69], "600 K": [-684, -486, -292, -129], "900 K": [-746, -548, -352, -172]}, "seebeck_coefficient_with_scattering_by_density_of_states_microvolt_per_K": {"300 K": [-523, -327, -146, -27], "600 K": [-616, -418, -225, -67], "900 K": [-673, -475, -279, -106]}, "seebeck_coefficient_by_axis_microvolt_per_K": {"best conducting": {"300 K": [-583, -386, -199, -71], "600 K": [-687, -489, -296, -133], "900 K": [-751, -553, -357, -178]}, "second": {"300 K": [-582, -384, -197, -68], "600 K": [-682, -484, -290, -125], "900 K": [-741, -543, -347, -166]}, "third": {"300 K": [-569, -371, -183, -46], "600 K": [-654, -456, -260, -86], "900 K": [-699, -501, -304, -116]}}, "conductivity_over_relaxation_time_1e18_per_ohm_m_s": {"300 K": [0.033, 0.33, 3.2, 28], "600 K": [0.03, 0.3, 3.0, 27], "900 K": [0.027, 0.27, 2.7, 25]}, "conductivity_over_relaxation_time_by_axis_1e18_per_ohm_m_s": {"best conducting": {"300 K": [0.058, 0.58, 5.7, 52], "600 K": [0.054, 0.54, 5.4, 50], "900 K": [0.05, 0.5, 5.0, 47]}, "second": {"300 K": [0.035, 0.35, 3.4, 30], "600 K": [0.032, 0.32, 3.1, 28], "900 K": [0.028, 0.28, 2.8, 26]}, "third": {"300 K": [0.005, 0.05, 0.47, 3.2], "600 K": [0.0039, 0.039, 0.38, 2.7], "900 K": [0.003, 0.029, 0.29, 2.2]}}, "fermi_level_above_the_conduction_band_bottom_eV": {"300 K": [-0.11, -0.05, 0.02, 0.16], "600 K": [-0.28, -0.16, -0.03, 0.14], "900 K": [-0.47, -0.29, -0.11, 0.11]}, "conductivity_mass_in_electron_masses": {"300 K": [0.86, 0.86, 0.88, 0.99], "600 K": [0.94, 0.94, 0.95, 1.0], "900 K": [1.0, 1.0, 1.0, 1.1]}, "seebeck_mass_in_electron_masses": {"300 K": [2.0, 2.0, 2.0, 2.4], "600 K": [2.2, 2.2, 2.2, 2.5], "900 K": [2.4, 2.4, 2.4, 2.5]}, "highest_power_factor_over_relaxation_time_1e10_W_per_m_K2_s": {"300 K": 14, "600 K": 44, "900 K": 74}, "doping_at_that_power_factor_per_cm3": {"300 K": 3e+20, "600 K": 1e+21, "900 K": 1e+21}, "seebeck_coefficient_at_that_power_factor_microvolt_per_K": {"300 K": -120, "600 K": -129, "900 K": -172}, "gap_of_these_bands_eV": 2.52}, "structure": {"cell": {"a": 6.387, "b": 2.729, "c": 6.167, "beta": 122.13}, "sites": [["Na", "2a", 0, 0, 0], ["Cu", "2d", 0, 0.5, 0.5], ["O", "4i", 0.1589, 0, 0.727]], "relaxed_in": "r²SCAN", "starting_structure": "a measured one from the Crystallography Open Database"}, "ground_state": {"method": "r²SCAN", "program": "dft", "energy_above_hull_meV_per_atom": 0, "magnetic_order": "none"}, "notes_on_the_results": {"notes": ["The bands are r²SCAN's, corrected by a fit to HSE06's own levels at 125 k-points. Near the edges the fit misses a point that is left out of it by about 17 meV, on average.", "The bands have a gap of 2.52 eV, against a gap of 0.86 eV in r²SCAN with spin–orbit coupling.", "Within 0.3 eV of their bottom, the conduction bands have minima at a point near k = (0.01, 0.27, 0.49) (2 valleys). Here k is in the reciprocal axes of the conventional cell. Near the valence band's top the fit misses one of HSE06's own levels by 27 meV. Valleys with a barrier of under 15 meV between them count as one.", "The values without an axis are for grains of all orientations side by side. In so low a symmetry the axes are the conductivity's principal ones, which are found anew at each doping and temperature. It can conduct under 5% as well along the third as it does at best, so the coefficient there is of little use.", "The highest power factor is sought among the dopings of 10¹⁷ to 10²¹ per cm³ that give the coefficient the carriers' own sign, and leave the Fermi level within 0.5 eV of the gap. At 600 and 900 K it is still rising at one of those limits."]}, "run_times": {"this_property": ["r²SCAN+SOC single point with band energies, 7 runs (4 atoms, 450 k-points): from 5 s (bands at 156 k-points) to 11 s (bands at 242 k-points) on 16 vCPUs (AMD EPYC), summing to 52 s.", "Gaussian-process model of a hybrid's correction to the bands, 4 runs: 2 s each on 4 vCPUs, summing to 8 s.", "HSE06+SOC single point with band energies, 3 runs (4 atoms, 192 k-points, light settings): from 21 s (bands at 20 k-points) to 26 s (bands at 28 k-points) on 16 vCPUs (AMD EPYC), summing to 70 s.", "BoltzTraP2, band interpolation and Boltzmann transport (4 atoms, 5 bands, 696 irreducible k-points): 18 s on 4 vCPUs (AMD EPYC).", "BoltzTraP2, band interpolation and search for valleys (4 atoms, 5 bands, 696 irreducible k-points): 13 s on 4 vCPUs (AMD EPYC).", "Together these used 35 vCPU-minutes."]}}